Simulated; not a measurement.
{"formula": "LiZn(CO3)(OH)", "space_group": "Pmn2_1", "property": "pair of antisites", "of": {"defect": "Li and Zn on each other's sites", "charge": 0}, "method": {"name": "r²SCAN supercell, relaxed in a fixed cell", "program": "dft", "known_error": "It wasn't checked against measurement; in our tests larger cells changed it by up to 0.52 eV, and may change it by more where the two atoms aren't neighbours or leave their sites."}, "notes": ["Two nearby atoms of unlike elements, from among Li and Zn, were exchanged in a supercell of 96 atoms that repeats every 10.6 Å, and all atoms were relaxed in the fixed cell.", "Only the neutral defect was calculated, though in a crystal with a gap a charged one may cost less.", "The remaining notes are on the crystal's structure and ground state.", "The gap in r²SCAN is typically 20 to 30% too narrow, by our tests."], "values": {"energy_to_exchange_two_nearby_atoms_eV": 0.65}, "structure": {"cell": {"a": 3.305, "b": 5.292, "c": 9.531}, "sites": [["Li", "2a", 0, 0.1668, 0], ["Zn", "2a", 0, 0.4295, 0.338], ["H", "2a", 0, 0.6283, 0.029], ["C", "2a", 0, 0.9413, 0.2715], ["O", "2a", 0, 0.1485, 0.1996], ["O", "2a", 0, 0.5258, 0.9436], ["O", "2a", 0, 0.728, 0.2079], ["O", "2a", 0, 0.9549, 0.4061]], "relaxed_in": "r²SCAN", "starting_structure": "a calculated one from the Open Quantum Materials Database"}, "ground_state": {"method": "r²SCAN", "program": "dft", "energy_above_hull_meV_per_atom": 0, "magnetic_order": "none"}, "notes_on_the_results": {"notes": ["The cheapest pair is Li–Zn (3.11 Å), whose exchange takes 0.65 eV.", "The mean distance to the atoms that were nearest to each site goes from 1.96 to 1.96 Å with Zn on Li's site (4 O) and from 1.97 to 1.97 Å with Li on Zn's site (4 O).", "The crystal's gap in r²SCAN is 4.51 eV, and the swap leaves no level deep in it, and no free electrons or holes. Its filled levels lie up to about 0.3 eV above the valence band.", "A learned potential (PET-OMat) gave DFT its first guesses, and found no other low minimum by pushing the atoms around this pair, leaving aside any in which it goes back. Also relaxed: Li–Zn (3.51 Å), 0.17 eV higher."]}, "run_times": {"this_property": ["The learned potential PET-OMat, relaxations of a supercell with an antisite pair (96 atoms, 2 defect positions): 2.4 min on 16 vCPUs (AMD EPYC).", "r²SCAN relaxation in a fixed cell, 3 runs (96 atoms, 9 k-points): from 18 s (5 steps) to 36 s (6 steps) on 16 vCPUs (AMD EPYC), summing to 88 s.", "r²SCAN single point, 5 runs (96 atoms): from 24 s (9 k-points, spin-polarised) to 45 s (3×3×3 k-mesh) on 16 vCPUs (AMD EPYC), summing to 3.0 min.", "r²SCAN single point, 2 runs (16 atoms): 10 s (54 k-points) and 18 s (162 k-points) on 4 vCPUs (AMD EPYC).", "Together these used 1.9 vCPU-hours.", "Its runs, timed or not, include those on the perfect crystal."]}}